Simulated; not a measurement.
{"material": "Ru(0001) on Zr-ended ZrB₂(0001) (aluminium diboride structure)", "family": "metal films on borides", "design": {"metal": "Ru(0001)", "substrate": "ZrB2(0001):Zr"}, "interface": "Ru(0001) on Zr-ended ZrB₂(0001) (aluminium diboride structure)", "metal_structure": "hcp", "model": "A clean film on a clean face, at 0 K. It is strained to a common cell with at least six of its atoms to a layer, and never to a smaller one or a multiple of that, even where the two lattices match, so it usually meets the face at many different sites. The work of adhesion is the work to part them, or twice the metal's surface energy if that is less. The contact angle follows from it by the Young–Dupré equation.", "method": "r²SCAN+rVV10 with PAW at 450 eV, in the DFT code. The learned potential PET-MAD searched for the face's reconstruction and the film's placing, and DFT relaxed the lowest that it found, with the ceramic's lower half held and the film's outer layers rigid. There is no dipole correction. Each material's crystal and surface energy, and an insulator's band edges, were calculated once beforehand, and aren't among this design's timed runs.", "check_against_measurements": {"summary": "The work of adhesion was compared with published wetting, mostly read at second hand (Samsonov 1973, Passerone 2006 and 2007, and others). Nearly all is of liquid drops, whose works were divided by 0.78, the median ratio of the liquids' measured tensions to the calculated surface energies. On 18 pairs, changes were 1.21 J/m² off, against 1.36 for predicting none. All 18 were calculated to wet fully, though 13 were measured at over 90°, perhaps on oxidised faces. Each value is then twice the metal's surface energy, whatever the substrate. With one disputed pair, Cu on TiB₂, the method is no better than predicting no change. The height is unchecked. Those pairs are all on TiB₂, ZrB₂ and HfB₂, so the other borides are unchecked, as are films of Sb, Bi and compounds.", "properties": {"work of adhesion": {"bar": "missed, with an error in a change of 1.21 J/m² where at most 0.45 was allowed, and 55% of signs right where 80% were needed", "least_change_taken_as_resolved": "1.3 J/m²"}}}, "work_of_adhesion_J_per_m2": 5.33, "work_to_part_J_per_m2": 5.33, "work_to_part_before_sides_relax_J_per_m2": 5.49, "work_to_part_by_PET_MAD_J_per_m2": 4.45, "contact_angle_degrees": 50, "metal_surface_energy_J_per_m2": 3.24, "ceramic_surface_energy_mean_of_both_faces_J_per_m2": 4.35, "first_layer_above_highest_ceramic_atom_angstrom": 2.43, "first_layer_to_nearest_ceramic_atom": {"Ru–B": {"least_angstrom": 4.18, "mean_angstrom": 4.27}, "Ru–Zr": {"least_angstrom": 2.6, "mean_angstrom": 2.76}}, "area_angstrom2": 78.0, "film_principal_strains": [-0.0234, -0.0234], "angle_as_laid_between_film_shortest_in_plane_bond_and_face_shortest_repeat_degrees": 13.9, "k_mesh": [3, 3, 1], "structure_relaxed_by_PET_MAD": {"cell_angstrom": [[9.492, 0.0, 0.0], [-4.746, 8.22, 0.0], [0.0, 0.0, 28.656]], "elements": ["B", "B", "B", "B", "B", "B", "B", "B", "B", "B", "B", "B", "B", "B", "B", "B", "B", "B", "Zr", "Zr", "Zr", "Zr", "Zr", "Zr", "Zr", "Zr", "Zr", "B", "B", "B", "B", "B", "B", "B", "B", "B", "B", "B", "B", "B", "B", "B", "B", "B", "B", "Zr", "Zr", "Zr", "Zr", "Zr", "Zr", "Zr", "Zr", "Zr", "B", "B", "B", "B", "B", "B", "B", "B", "B", "B", "B", "B", "B", "B", "B", "B", "B", "B", "Zr", "Zr", "Zr", "Zr", "Zr", "Zr", "Zr", "Zr", "Zr", "Ru", "Ru", "Ru", "Ru", "Ru", "Ru", "Ru", "Ru", "Ru", "Ru", "Ru", "Ru", "Ru", "Ru", "Ru", "Ru", "Ru", "Ru", "Ru", "Ru", "Ru", "Ru", "Ru", "Ru", "Ru", "Ru", "Ru", "Ru", "Ru", "Ru", "Ru", "Ru", "Ru", "Ru", "Ru", "Ru", "Ru", "Ru", "Ru", "Ru", "Ru", "Ru", "Ru", "Ru", "Ru", "Ru", "Ru", "Ru", "Ru", "Ru", "Ru", "Ru"], "positions_angstrom": [[0.001, 1.827, 5.5], [-1.581, 4.567, 5.5], [-3.163, 7.307, 5.5], [3.165, 1.827, 5.5], [1.583, 4.567, 5.5], [0.001, 7.307, 5.5], [6.329, 1.827, 5.5], [4.747, 4.567, 5.5], [3.165, 7.307, 5.5], [1.581, 0.914, 5.5], [-0.001, 3.654, 5.5], [-1.583, 6.394, 5.5], [4.745, 0.914, 5.5], [3.163, 3.654, 5.5], [1.581, 6.394, 5.5], [7.909, 0.914, 5.5], [6.327, 3.654, 5.5], [4.745, 6.394, 5.5], [0.0, 0.0, 7.142], [-1.582, 2.74, 7.142], [-3.164, 5.48, 7.142], [3.164, 0.0, 7.142], [1.582, 2.74, 7.142], [0.0, 5.48, 7.142], [6.328, 0.0, 7.142], [4.746, 2.74, 7.142], [3.164, 5.48, 7.142], [0.0, 1.827, 8.954], [-1.582, 4.567, 8.954], [-3.164, 7.307, 8.954], [3.164, 1.827, 8.954], [1.582, 4.567, 8.954], [-0.0, 7.307, 8.954], [6.328, 1.827, 8.954], [4.746, 4.567, 8.954], [3.164, 7.307, 8.954], [1.582, 0.913, 8.954], [0.0, 3.653, 8.954], [-1.582, 6.393, 8.954], [4.746, 0.913, 8.954], [3.164, 3.653, 8.954], [1.582, 6.393, 8.954], [7.91, 0.913, 8.954], [6.328, 3.653, 8.954], [4.746, 6.393, 8.954], [-0.001, 0.001, 10.728], [-1.584, 2.739, 10.732], [-3.163, 5.478, 10.73], [3.164, 0.004, 10.732], [1.584, 2.742, 10.73], [-0.0, 5.481, 10.728], [6.325, 0.002, 10.734], [4.747, 2.74, 10.738], [3.166, 5.48, 10.73], [-0.004, 1.825, 12.505], [-1.578, 4.564, 12.516], [-3.165, 7.311, 12.501], [3.16, 1.837, 12.52], [1.585, 4.571, 12.516], [-0.008, 7.308, 12.517], [6.324, 1.819, 12.525], [4.756, 4.568, 12.516], [3.165, 7.304, 12.505], [1.579, 0.92, 12.514], [0.002, 3.655, 12.503], [-1.583, 6.394, 12.506], [4.738, 0.916, 12.526], [3.169, 3.663, 12.518], [1.58, 6.394, 12.504], [7.908, 0.908, 12.518], [6.335, 3.649, 12.521], [4.751, 6.395, 12.516], [9.497, -0.001, 14.243], [7.934, 2.722, 14.253], [6.35, 5.497, 14.251], [3.125, 0.001, 14.25], [1.556, 2.76, 14.246], [0.003, 5.482, 14.231], [6.325, -0.04, 14.252], [4.751, 2.764, 14.286], [3.178, 5.501, 14.252], [6.175, 7.627, 16.668], [7.981, 5.768, 16.665], [8.808, 8.284, 16.741], [9.088, 1.375, 16.668], [9.79, 3.859, 16.672], [10.572, 6.399, 16.684], [16.036, 0.787, 16.766], [11.683, 1.903, 16.714], [12.327, 4.418, 16.706], [13.073, 7.042, 16.662], [14.174, 2.58, 16.912], [5.343, 5.091, 16.713], [7.188, 3.294, 16.752], [6.514, 6.175, 18.829], [8.354, 4.29, 18.838], [9.078, 6.799, 18.839], [4.7, 8.08, 18.817], [10.18, 2.384, 18.83], [10.896, 4.919, 18.832], [11.638, 7.452, 18.839], [12.0, 0.469, 18.851], [12.702, 3.021, 18.896], [13.44, 5.559, 18.844], [14.562, 1.103, 18.913], [15.286, 3.67, 18.903], [7.639, 1.768, 18.867], [6.156, 7.655, 21.028], [7.982, 5.758, 21.028], [8.712, 8.287, 21.028], [9.077, 1.332, 21.028], [9.807, 3.861, 21.028], [10.537, 6.39, 21.028], [16.013, 0.699, 21.028], [11.632, 1.964, 21.028], [12.362, 4.493, 21.028], [13.092, 7.022, 21.028], [14.188, 2.596, 21.028], [5.426, 5.126, 21.028], [7.251, 3.229, 21.028], [6.521, 6.18, 23.156], [8.347, 4.282, 23.156], [9.077, 6.812, 23.156], [4.696, 8.076, 23.156], [10.172, 2.386, 23.156], [10.902, 4.915, 23.156], [11.632, 7.444, 23.156], [11.997, 0.489, 23.156], [12.727, 3.018, 23.156], [13.458, 5.547, 23.156], [14.553, 1.121, 23.156], [15.283, 3.65, 23.156], [7.616, 1.753, 23.156]]}, "structure_relaxed_by_DFT": {"cell_angstrom": [[9.492, 0.0, 0.0], [-4.746, 8.22, 0.0], [0.0, 0.0, 28.656]], "elements": ["B", "B", "B", "B", "B", "B", "B", "B", "B", "B", "B", "B", "B", "B", "B", "B", "B", "B", "Zr", "Zr", "Zr", "Zr", "Zr", "Zr", "Zr", "Zr", "Zr", "B", "B", "B", "B", "B", "B", "B", "B", "B", "B", "B", "B", "B", "B", "B", "B", "B", "B", "Zr", "Zr", "Zr", "Zr", "Zr", "Zr", "Zr", "Zr", "Zr", "B", "B", "B", "B", "B", "B", "B", "B", "B", "B", "B", "B", "B", "B", "B", "B", "B", "B", "Zr", "Zr", "Zr", "Zr", "Zr", "Zr", "Zr", "Zr", "Zr", "Ru", "Ru", "Ru", "Ru", "Ru", "Ru", "Ru", "Ru", "Ru", "Ru", "Ru", "Ru", "Ru", "Ru", "Ru", "Ru", "Ru", "Ru", "Ru", "Ru", "Ru", "Ru", "Ru", "Ru", "Ru", "Ru", "Ru", "Ru", "Ru", "Ru", "Ru", "Ru", "Ru", "Ru", "Ru", "Ru", "Ru", "Ru", "Ru", "Ru", "Ru", "Ru", "Ru", "Ru", "Ru", "Ru", "Ru", "Ru", "Ru", "Ru", "Ru", "Ru"], "positions_angstrom": [[0.001, 1.827, 5.5], [-1.581, 4.567, 5.5], [-3.163, 7.307, 5.5], [3.165, 1.827, 5.5], [1.583, 4.567, 5.5], [0.001, 7.307, 5.5], [6.329, 1.827, 5.5], [4.747, 4.567, 5.5], [3.165, 7.307, 5.5], [1.581, 0.914, 5.5], [-0.001, 3.654, 5.5], [-1.583, 6.394, 5.5], [4.745, 0.914, 5.5], [3.163, 3.654, 5.5], [1.581, 6.394, 5.5], [7.909, 0.914, 5.5], [6.327, 3.654, 5.5], [4.745, 6.394, 5.5], [0.0, 0.0, 7.142], [-1.582, 2.74, 7.142], [-3.164, 5.48, 7.142], [3.164, 0.0, 7.142], [1.582, 2.74, 7.142], [0.0, 5.48, 7.142], [6.328, 0.0, 7.142], [4.746, 2.74, 7.142], [3.164, 5.48, 7.142], [0.0, 1.827, 8.954], [-1.582, 4.567, 8.954], [-3.164, 7.307, 8.954], [3.164, 1.827, 8.954], [1.582, 4.567, 8.954], [0.0, 7.307, 8.954], [6.328, 1.827, 8.954], [4.746, 4.567, 8.954], [3.164, 7.307, 8.954], [1.582, 0.913, 8.954], [0.0, 3.653, 8.954], [-1.582, 6.393, 8.954], [4.746, 0.913, 8.954], [3.164, 3.653, 8.954], [1.582, 6.393, 8.954], [7.91, 0.913, 8.954], [6.328, 3.653, 8.954], [4.746, 6.393, 8.954], [-0.001, -0.002, 10.73], [-1.585, 2.737, 10.733], [-3.165, 5.476, 10.732], [3.164, -0.0, 10.734], [1.583, 2.739, 10.732], [-0.001, 5.479, 10.73], [6.325, 0.0, 10.734], [4.744, 2.736, 10.74], [3.164, 5.478, 10.732], [-0.002, 1.821, 12.496], [-1.581, 4.556, 12.509], [-3.166, 7.304, 12.494], [3.162, 1.83, 12.52], [1.584, 4.568, 12.507], [-0.01, 7.305, 12.509], [6.322, 1.817, 12.523], [4.751, 4.562, 12.514], [3.163, 7.303, 12.497], [1.578, 0.914, 12.508], [-0.001, 3.648, 12.492], [-1.586, 6.39, 12.497], [4.737, 0.912, 12.525], [3.168, 3.655, 12.515], [1.58, 6.39, 12.494], [7.904, 0.903, 12.511], [6.33, 3.643, 12.518], [4.749, 6.389, 12.509], [9.495, -0.008, 14.232], [7.944, 2.713, 14.235], [6.348, 5.487, 14.237], [3.118, -0.022, 14.239], [1.556, 2.756, 14.233], [-0.003, 5.472, 14.216], [6.324, -0.048, 14.237], [4.744, 2.752, 14.265], [3.166, 5.507, 14.236], [6.176, 7.641, 16.657], [7.996, 5.785, 16.65], [8.806, 8.295, 16.721], [9.09, 1.378, 16.654], [9.791, 3.875, 16.659], [10.569, 6.394, 16.655], [16.032, 0.788, 16.729], [11.682, 1.927, 16.692], [12.332, 4.43, 16.691], [13.078, 7.045, 16.655], [14.185, 2.594, 16.859], [5.358, 5.107, 16.692], [7.206, 3.306, 16.721], [6.52, 6.184, 18.83], [8.359, 4.291, 18.831], [9.075, 6.809, 18.834], [4.702, 8.086, 18.808], [10.184, 2.393, 18.83], [10.901, 4.931, 18.824], [11.636, 7.456, 18.836], [11.996, 0.487, 18.85], [12.719, 3.028, 18.879], [13.453, 5.568, 18.846], [14.562, 1.121, 18.892], [15.289, 3.67, 18.884], [7.634, 1.762, 18.857], [6.16, 7.663, 20.975], [7.985, 5.766, 20.975], [8.715, 8.295, 20.975], [9.08, 1.34, 20.975], [9.81, 3.869, 20.975], [10.54, 6.398, 20.975], [16.016, 0.707, 20.975], [11.636, 1.972, 20.975], [12.366, 4.501, 20.975], [13.096, 7.03, 20.975], [14.191, 2.604, 20.975], [5.429, 5.134, 20.975], [7.255, 3.236, 20.975], [6.525, 6.187, 23.103], [8.35, 4.29, 23.103], [9.08, 6.82, 23.103], [4.699, 8.084, 23.103], [10.175, 2.394, 23.103], [10.906, 4.923, 23.103], [11.636, 7.452, 23.103], [12.001, 0.496, 23.103], [12.731, 3.026, 23.103], [13.461, 5.555, 23.103], [14.556, 1.129, 23.103], [15.286, 3.658, 23.103], [7.62, 1.761, 23.103]]}, "run_times": ["search of a film's placings with PET-MAD (133 atoms): 45 s on 16 vCPUs (Intel Xeon).", "r²SCAN+rVV10 relaxation of a slab, 5 runs (52 to 133 atoms): 39 to 514 s each on 16 vCPUs (AMD EPYC, Intel Xeon)."]}